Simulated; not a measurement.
{"formula": "NiSbF5", "space_group": "P-1", "property": "infrared spectrum", "method": {"name": "r²SCAN+U (U = 2.4 eV on Ni), from the harmonic vibrations at Γ and the Born charges, with those charges from Berry phases, and with the electronic permittivity in HSE06", "program": "dft", "known_error": "In our tests of r²SCAN on 200 measured infrared and Raman lines of 41 crystals, half of the frequencies were within 1.6% and nine in ten within 7%, soft ones worst, but no intensity was compared with a measurement; none of those tests was on a magnet."}, "notes": ["In our tests HSE06's electronic permittivity was 5% below the measured one in MnO, and 7 to 25% below PBEsol+U's in four oxides.", "By symmetry, the optical modes are 18Ag, seen in Raman spectra alone; and 21Au, seen in infrared spectra alone.", "Only a few kinds of bond are examined in naming a mode's motion, so it may also stretch others.", "The lines are at their harmonic, transverse frequencies. Stability away from Γ wasn't calculated. Intensities are areas, averaged over directions and for a mole of the formula as it's written. A relative one has the largest as 100, and is null where symmetry forbids the line. Only the main shares of the kinetic energy are given.", "The values leave out spin–orbit coupling.", "The remaining notes are on the crystal's structure and ground state.", "In our tests on five chlorides and bromides, the gap in r²SCAN with a U was up to 1.5 eV too narrow. We have tested no fluoride, whose gap may be several eV too narrow.", "r²SCAN+U can choose the wrong magnetic order, or give one to a crystal that really has none."], "values": {"infrared_active_lines": 21, "strongest_line_cm-1": 340, "its_intensity_km_per_mol": 273, "total_intensity_km_per_mol": 1979, "highest_polar_longitudinal_frequency_cm-1": 570, "lines": [{"frequency_cm-1": 41, "symmetry": "Ag", "relative_intensity": null, "raman_active": true, "kinetic_energy": "Sb 60%, F 40%"}, {"frequency_cm-1": 64, "symmetry": "Ag", "relative_intensity": null, "raman_active": true, "kinetic_energy": "F 74%, Sb 26%"}, {"frequency_cm-1": 67, "symmetry": "Au", "relative_intensity": 39, "raman_active": false, "kinetic_energy": "F 48%, Sb 35%, Ni 17%"}, {"frequency_cm-1": 100, "symmetry": "Au", "relative_intensity": 13, "raman_active": false, "kinetic_energy": "F 61%, Ni 26%"}, {"frequency_cm-1": 101, "symmetry": "Ag", "relative_intensity": null, "raman_active": true, "kinetic_energy": "F 58%, Sb 42%"}, {"frequency_cm-1": 106, "symmetry": "Ag", "relative_intensity": null, "raman_active": true, "kinetic_energy": "F 52%, Sb 48%"}, {"frequency_cm-1": 120, "symmetry": "Au", "relative_intensity": 10, "raman_active": false, "kinetic_energy": "Ni 48%, F 32%, Sb 19%"}, {"frequency_cm-1": 138, "symmetry": "Au", "relative_intensity": 12, "raman_active": false, "kinetic_energy": "F 75%, Ni 22%"}, {"frequency_cm-1": 150, "symmetry": "Au", "relative_intensity": 17, "raman_active": false, "kinetic_energy": "F 81%"}, {"frequency_cm-1": 153, "symmetry": "Ag", "relative_intensity": null, "raman_active": true, "kinetic_energy": "F 63%, Sb 37%"}, {"frequency_cm-1": 164, "symmetry": "Au", "relative_intensity": 17, "raman_active": false, "kinetic_energy": "F 62%, Sb 22%, Ni 16%"}, {"frequency_cm-1": 168, "symmetry": "Ag", "relative_intensity": null, "raman_active": true, "kinetic_energy": "F 85%, Sb 15%"}, {"frequency_cm-1": 179, "symmetry": "Ag", "relative_intensity": null, "raman_active": true, "kinetic_energy": "F 89%"}, {"frequency_cm-1": 205, "symmetry": "Au", "relative_intensity": 17, "raman_active": false, "kinetic_energy": "F 60%, Ni 37%"}, {"frequency_cm-1": 213, "symmetry": "Au", "relative_intensity": 8, "raman_active": false, "kinetic_energy": "F 50%, Ni 42%"}, {"frequency_cm-1": 223, "symmetry": "Ag", "relative_intensity": null, "raman_active": true, "kinetic_energy": "F 99%"}, {"frequency_cm-1": 223, "symmetry": "Au", "relative_intensity": 31, "raman_active": false, "kinetic_energy": "F 58%, Ni 37%"}, {"frequency_cm-1": 231, "symmetry": "Au", "relative_intensity": 22, "raman_active": false, "kinetic_energy": "F 53%, Ni 46%"}, {"frequency_cm-1": 249, "symmetry": "Ag", "relative_intensity": null, "raman_active": true, "kinetic_energy": "F 95%"}, {"frequency_cm-1": 265, "symmetry": "Au", "relative_intensity": 27, "raman_active": false, "kinetic_energy": "F 71%, Ni 26%"}, {"frequency_cm-1": 274, "symmetry": "Ag", "relative_intensity": null, "raman_active": true, "kinetic_energy": "F 97%"}, {"frequency_cm-1": 275, "symmetry": "Au", "relative_intensity": 79, "raman_active": false, "kinetic_energy": "F 62%, Ni 36%", "motion": "stretches Ni–F"}, {"frequency_cm-1": 308, "symmetry": "Au", "relative_intensity": 28, "raman_active": false, "kinetic_energy": "Ni 63%, F 35%"}, {"frequency_cm-1": 322, "symmetry": "Ag", "relative_intensity": null, "raman_active": true, "kinetic_energy": "F 89%"}, {"frequency_cm-1": 335, "symmetry": "Ag", "relative_intensity": null, "raman_active": true, "kinetic_energy": "F 87%", "motion": "stretches Sb–F"}, {"frequency_cm-1": 340, "symmetry": "Au", "relative_intensity": 100, "raman_active": false, "kinetic_energy": "F 65%, Ni 21%", "motion": "stretches Sb–F"}, {"frequency_cm-1": 348, "symmetry": "Ag", "relative_intensity": null, "raman_active": true, "kinetic_energy": "F 96%", "motion": "stretches Ni–F"}, {"frequency_cm-1": 361, "symmetry": "Au", "relative_intensity": 44, "raman_active": false, "kinetic_energy": "F 77%, Ni 21%", "motion": "stretches Ni–F"}, {"frequency_cm-1": 371, "symmetry": "Ag", "relative_intensity": null, "raman_active": true, "kinetic_energy": "F 98%", "motion": "stretches Ni–F"}, {"frequency_cm-1": 378, "symmetry": "Au", "relative_intensity": 19, "raman_active": false, "kinetic_energy": "F 85%", "motion": "stretches Ni–F"}, {"frequency_cm-1": 389, "symmetry": "Ag", "relative_intensity": null, "raman_active": true, "kinetic_energy": "F 98%", "motion": "stretches Sb–F"}, {"frequency_cm-1": 394, "symmetry": "Au", "relative_intensity": 50, "raman_active": false, "kinetic_energy": "F 95%", "motion": "stretches Sb–F and Ni–F"}, {"frequency_cm-1": 412, "symmetry": "Au", "relative_intensity": 24, "raman_active": false, "kinetic_energy": "F 72%, Ni 26%", "motion": "stretches Ni–F"}, {"frequency_cm-1": 446, "symmetry": "Au", "relative_intensity": 57, "raman_active": false, "kinetic_energy": "F 86%", "motion": "stretches Sb–F"}, {"frequency_cm-1": 450, "symmetry": "Ag", "relative_intensity": null, "raman_active": true, "kinetic_energy": "F 94%", "motion": "stretches Sb–F and Ni–F"}, {"frequency_cm-1": 491, "symmetry": "Au", "relative_intensity": 69, "raman_active": false, "kinetic_energy": "F 82%, Ni 17%", "motion": "stretches Ni–F"}, {"frequency_cm-1": 507, "symmetry": "Ag", "relative_intensity": null, "raman_active": true, "kinetic_energy": "F 91%", "motion": "stretches Sb–F"}, {"frequency_cm-1": 515, "symmetry": "Au", "relative_intensity": 43, "raman_active": false, "kinetic_energy": "F 87%", "motion": "stretches Sb–F"}, {"frequency_cm-1": 532, "symmetry": "Ag", "relative_intensity": null, "raman_active": true, "kinetic_energy": "F 95%", "motion": "stretches Ni–F"}]}, "structure": {"cell": {"a": 5.121, "b": 5.781, "c": 7.293, "alpha": 76.47, "beta": 74.85, "gamma": 72.16}, "sites": [["Ni", "1a", 0, 0, 0], ["Ni", "1f", 0.5, 0, 0.5], ["Sb", "2i", 0.1061, 0.5872, 0.7159], ["F", "2i", 0.15, 0.6465, 0.1202], ["F", "2i", 0.1772, 0.165, 0.1373], ["F", "2i", 0.1977, 0.3227, 0.439], ["F", "2i", 0.2995, 0.9373, 0.7698], ["F", "2i", 0.2646, 0.8059, 0.462]], "relaxed_in": "r²SCAN+U (U = 2.4 eV on Ni)", "starting_structure": "a calculated one from the Alexandria database"}, "ground_state": {"method": "r²SCAN+U", "program": "dft", "energy_above_hull_meV_per_atom": 85, "magnetic_order": "antiferromagnetic"}, "notes_on_the_results": {"notes": ["The Born charges, as means over directions and each element's atoms, are 2.24 for Ni, 3.69 for Sb and −1.19 for F. A line's dipole needn't follow from the mean Born charges, since their principal values run from 1.37 to 2.93 for Ni, from 2.79 to 4.55 for Sb and from −2.25 to −0.57 for F."]}, "run_times": {"this_property": ["r²SCAN+U finite-difference Γ-point phonons with their ground state (28 atoms, 36 k-points, spin-polarised): 17 min on 16 vCPUs (Intel Xeon).", "r²SCAN+U single point with Berry-phase polarisation, 43 runs (28 atoms, 36 k-points, spin-polarised): 17 to 58 s each on 16 vCPUs, summing to 27 min.", "HSE06 single point (28 atoms, 8 k-points, spin-polarised): 53 s on 16 vCPUs (Intel Xeon).", "HSE06 DFPT permittivity and Born charges with their ground state (28 atoms, 8 k-points, further k-points of its own for the field's response, spin-polarised): 7.9 min on 32 vCPUs (Intel Xeon).", "Together these used 16 vCPU-hours."]}}